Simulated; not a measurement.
{"property": "adsorption energy", "adsorbate": "aniline", "adsorbate_name": "aniline", "adsorbate_formula": "C6H7N", "surface": "bare monoclinic ZrO₂(001)", "series": ["Adsorption of aniline on monoclinic ZrO₂(001), changing how the surface is ended"], "definition": "The energy of the slab with one adsorbate, less those of the relaxed clean slab and the free adsorbate, so that a negative one means binding. It has no zero-point, thermal or spin–orbit term.", "method": "Plane-wave PAW DFT, with a dipole correction and Gaussian smearing of 0.01 eV, extrapolated to none. r²SCAN+rVV10 relaxed the slabs at a cutoff of 570 eV with the Γ point. rev-vdW-DF2, RPBE-D3, HSE06-D3 and ωB97M-V are self-consistent single points on those structures, at 510 eV (570 for ωB97M-V). D3 is the dftd3 library's, with zero damping for RPBE and Becke–Johnson damping for HSE06. The free adsorbate is in a box, at Γ, relaxed from a conformer that the learned potential OrbMol chose. The DFT code's cutoffs are the middle of a smooth edge, and its single points have its search for lower electronic states. The slab's runs have no spin, and that with the adsorbate was tested for a magnetic state.", "slab": "The slab was cut from the bulk crystal, with 4 trilayers, of which the lowest is held. Its back is bare and relaxed. Its cell has 64 O and 32 Zr, and one adsorbate on one side, which is 0.93 per nm².", "search": "The learned potential PET-MAD with D3 and another learned potential proposed poses from 240 starts and 64 further moves. DFT took a few steps in 10 trials, and went on to relax 4. The search was for the whole molecule, and didn't look for its reactions, whose products may lie much lower. Starts were put in contact, so a barrier may lie between the gas and a structure here.", "known_errors": "Against 25 measured energies of small molecules on bare MgO, TiO₂ and ZnO, r²SCAN+rVV10 passed our check. It missed them by 0.12 eV on average (20% of their mean), always binding too strongly, and changes between like cases by 0.08 eV (23%). The other methods' errors in the energies were 9% in rev-vdW-DF2, 17% in RPBE-D3, 24% in HSE06-D3 and 19% in ωB97M-V. In 76 adsorptions of molecules on silicon and, less often, its oxide and nitride, mostly weak ones, the mean differences from our values corrected to CCSD(T) were 8% (0.05 eV) for r²SCAN+rVV10, 10% for rev-vdW-DF2, 12% for ωB97M-V, 15% for RPBE-D3 and 17% for HSE06-D3. In 70 random cases, two searches that were at least as thorough as this one differed by over 0.05 eV in five (by up to 1.2 eV, or about 50%), and in a sixth only one of them found a minimum with the molecule whole. So a lower structure is missed in a few per cent or more. In 25 cases, 1.3 to 2 times the area moved the energy by 0.02 eV on average (1%), and 0.19 at most. In 27 cases on nine crystalline faces, a slab half as thick again moved it by 0.01 eV on average (1%) and 0.08 at most, but on rutile TiO₂(110) the thickness moved it by up to 0.3 eV (12%).", "notes": ["The energies here count from a higher, metastable form."], "adsorption_energy_eV": {"r²SCAN+rVV10": -1.54, "rev-vdW-DF2": -1.35, "RPBE-D3": -1.26, "HSE06-D3": -1.64, "ωB97M-V": -1.64}, "agreement": "The 5 functionals agree on the sign. They span 0.38 eV, or 25% of r²SCAN+rVV10's value.", "log10_of_the_desorption_rate_per_s": {"about": "Only an estimate, which takes the binding energy for the barrier. Its prefactor of 1e16 per second is assumed, and could be off by two or three powers of ten. Each 0.1 eV of error in the energy is about another, and r²SCAN+rVV10 mostly binds too strongly, so the true rate is probably higher, and may lie outside the range. A reaction may come first.", "150 °C": {"r²SCAN+rVV10": -2, "range_over_the_functionals": [-4, 1]}, "300 °C": {"r²SCAN+rVV10": 2, "range_over_the_functionals": [2, 5]}}, "in_r²SCAN+rVV10": {"geometry": {"about": "A bond here is a distance within 0.4 Å of the sum of two covalent radii, or 0.3 Å with H.", "binding": "Its N is bonded to 1 Zr of the surface. It donates 1 hydrogen bond.", "bonds_to_the_surface": {"adsorbate N (which had bonds to 1 C and 2 H) to surface Zr (which had bonds to 5 O)": {"ang": [2.42], "bond_index_ICOBI": [0.32]}}, "hydrogen_bonds_ang": [{"adsorbate N–H···O": 2.16}], "height_of_its_lowest_N_over_the_outermost_O_ang": 1.37, "its_most_changed_bonds_free_and_adsorbed_ang": {"C–N": [[1.39, 1.437]], "N–H": [[1.007, 1.023], [1.007, 1.017]]}, "angles_free_and_adsorbed_deg": {"at its bonded N": [[112.3, 115.4, 115.4], [110.3, 110.6, 113.3]]}, "largest_move_in_the_slab_but_for_H_ang": {"O": 0.19}, "shortest_distance_to_its_periodic_images_ang": 5.81}, "parts_of_the_energy_eV": {"straining_the_slab": 0.23, "straining_the_adsorbate": 0.08, "between_its_periodic_images_without_the_slab": 0.0, "joining_the_two_in_those_shapes": -1.85}, "rVV10's_term_within_the_whole_eV": -0.4, "bader_charges_e": {"net_on_the_adsorbate's_atoms": 0.08, "at_its_closest_bonds_before_and_after": {"adsorbate N (which had bonds to 1 C and 2 H)": [-1.15, -1.22], "surface Zr (which had bonds to 5 O)": [2.61, 2.63]}}, "dipole_of_the_free_adsorbate_debye": 1.7, "shift_of_the_vacuum_level_on_adsorption_eV": -0.74, "structure": {"about": "In Å, from the slab's nearest atom, with z along the outward normal.", "cell_ang": [[10.255, 0.0, 0.0], [0.0, 10.464, 0.0], [0.0, 0.0, 31.0]], "adsorbate": ["N 0.48 2.79 1.21", "C 1.55 3.18 2.08", "C 2.45 2.22 2.54", "C 3.57 2.61 3.26", "C 3.80 3.96 3.52", "C 2.89 4.91 3.08", "C 1.77 4.53 2.36", "H -0.41 3.21 1.45", "H 0.40 1.77 1.18", "H 2.28 1.17 2.32", "H 4.26 1.86 3.61", "H 4.68 4.26 4.07", "H 3.06 5.96 3.28", "H 1.06 5.27 2.00"], "nearest_atoms_of_the_slab": ["O 0.00 0.00 0.00", "O -0.08 5.27 -0.03", "Zr 1.17 3.87 -0.85", "O -2.38 2.63 -0.28", "Zr -1.21 1.27 -1.15", "O 2.84 2.61 -0.42", "O 0.38 2.38 -2.04", "O 2.69 7.85 -0.25", "O 5.09 5.19 -0.02", "Zr 1.20 -1.32 -0.93", "Zr 3.97 1.20 -1.19", "O 5.12 -0.09 -0.03", "O 2.44 5.20 -1.65"]}}, "orbital_levels_from_the_vacuum_eV": {"about": "A thin slab's edges differ from a thick crystal's, and may be those of either face. An empty level within 1.2 eV of the vacuum is left out.", "r²SCAN+rVV10": {"clean_slab_over_the_whole_zone": {"highest_filled": -7.34, "lowest_empty": -3.36}, "free_adsorbate": {"highest_filled": -5.13}, "with_the_adsorbate_on_the_mesh": {"highest_filled": -6.15, "lowest_empty": -2.61, "shares_of_those_on_the_adsorbate": [0.81, 0.0]}}, "HSE06": {"clean_slab_over_the_whole_zone": {"highest_filled": -8.05, "lowest_empty": -2.99}, "free_adsorbate": {"highest_filled": -5.62}, "with_the_adsorbate_on_the_mesh": {"highest_filled": -6.61, "lowest_empty": -2.25, "shares_of_those_on_the_adsorbate": [0.87, 0.0]}}}, "runs_below": "They are those on the slab with its adsorbate, and any that ran out of memory. The references' had like inputs, and are left out with their warnings. The first steps were stopped after six on purpose, which the DFT code can call a failure.", "run_times": ["relaxations with a learned potential, and not DFT (110 atoms): 36 s on one shared H100.", "search for poses with the learned potential PET-MAD-S 1.6.0 and D3 (110 atoms): 1,552 s on 16 vCPUs (AMD EPYC).", "r²SCAN+rVV10 first steps from several poses in the DFT code, 3 runs (110 atoms): 177 to 598 s each on 8 vCPUs (AMD EPYC, Intel Xeon).", "r²SCAN+rVV10 relaxation, 4 runs (110 atoms): 201 to 525 s each on 8 vCPUs (Intel Xeon).", "r²SCAN+rVV10 single point (110 atoms): 646 s on 8 vCPUs (Intel Xeon).", "rev-vdW-DF2 and RPBE single points (110 atoms): 74 s on 8 vCPUs (Intel Xeon).", "HSE06 single point (110 atoms): 834 s on 8 vCPUs (Intel Xeon).", "ωB97M-V single point (110 atoms): 2,013 s on 8 vCPUs (Intel Xeon)."]}